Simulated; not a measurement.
{"formula": "Hf4ZrN5", "space_group": "I4/m", "property": "surface energy and work function", "of": {"face": "(3 1 0)", "termination": "Hf4ZrN5, with Hf4ZrN5 at 2.27 Å beneath it as cut"}, "method": {"name": "r²SCAN on a slab", "program": "dft", "known_error": "In our r²SCAN tests, work functions were 0.2 eV too low on average and up to 0.7 (37 faces of 16 crystals), and five elements' mean surface energies within 21% of measurement; compounds' are untested."}, "notes": ["The surface stress is rough: in our test on one face of a metal, it went from 0.8 to 1.9 N/m with the mesh and the thickness.", "The cut breaks 23.3 Hf–Hf (3.18 to 3.23 Å), 15.5 Hf–N (2.24 to 2.28 Å), 15.5 Hf–Zr (3.19 to 3.22 Å) and 3.9 Zr–N (2.32 Å) bonds per nm², for the two new faces together.", "The slab is bare and stoichiometric. A learned potential (PET-OMat) chose its cut and starting positions, from which r²SCAN relaxed it. A reconstruction may have been missed, and no other thickness was tried.", "The values leave out spin–orbit coupling."], "structure": {"cell": {"a": 7.18, "c": 4.533}, "sites": [["Hf", "8h", 0.1993, 0.397, 0], ["Zr", "2a", 0, 0, 0], ["N", "2b", 0, 0, 0.5], ["N", "8h", 0.1018, 0.694, 0]], "relaxed_in": "r²SCAN", "starting_structure": "a calculated one from the Alexandria database", "slab": {"atoms": 50, "thickness_A": 11.4, "surface_cell": {"a": 4.53, "b": 11.58, "gamma": 78.7}}}, "values": {"surface_energy_J_per_m2": 1.63, "work_function_eV": 2.15, "tensile_surface_stress_averaged_over_directions_N_per_m": 4.6, "outer_atoms_move_out_from_slab_middle_A": {"N": 0.08, "Hf": -0.13, "Zr": -0.11}}, "ground_state": {"method": "r²SCAN", "program": "dft", "energy_above_hull_meV_per_atom": 43, "magnetic_order": "none"}, "run_times": {"this_property": ["The learned potential PET-OMat, first guess at the structure, which DFT may not use (10 atoms): 10 s on 4 vCPUs (AMD EPYC).", "The learned potential PET-OMat, screening and relaxations of candidate slabs, 4 runs (at most 112 atoms): from 30 s (1 face) to 3.3 min (14 faces) on 16 vCPUs (AMD EPYC), summing to 5.5 min.", "r²SCAN relaxation in a fixed cell, 5 runs (cell with vacuum): from 47 s (30 atoms, 48 k-points, 6 steps) to 2.1 min (50 atoms, 32 k-points, 7 steps) on 16 vCPUs (AMD EPYC), summing to 7.6 min.", "r²SCAN single point, 8 runs: from 38 s (10 atoms, 1,872 k-points) to 1.8 min (60 atoms, 72 k-points, cell with vacuum) on 16 vCPUs (AMD EPYC), summing to 9.8 min.", "r²SCAN single point, 2 runs: 81 s (10 atoms, 1,740 k-points) and 2.5 min (20 atoms, 912 k-points) on 4 vCPUs (AMD EPYC 9R45).", "Together these used 6.4 vCPU-hours.", "These runs were for 5 cuts of its faces together."]}}